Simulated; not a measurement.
{"material": "amorphous B₆₄Al₂₀Mg₁₆ oxide", "family": "silicate glasses and oxynitrides", "design": {"base": "B", "second": "Al", "second_percent": 20, "third": "Mg", "third_percent": 16, "fourth": null, "fourth_percent": 0, "nitrogen": 0}, "nominal_atomic_percent": {"Al": 8.26, "B": 26.45, "Mg": 6.61, "O": 58.68}, "method": "One cell of this glass, which learned potentials quenched from the melt and DFT then relaxed. One cell's values scatter about the glass's. Springs kept the hot anions from pairing. So fast a quench leaves more disorder than a real glass has, and the composition may really crystallise or unmix. VASP then calculated the cells in r²SCAN+rVV10 at one k-point, without spin. A cell counts as relaxed if no force is over 0.15 eV/Å. A learned potential proposes how the ions follow a strain or a field, and directions in which it slides are pinned. That can leave one cell's modulus a fifth too high. The moduli are Voigt's averages, an upper bound. Neighbours are counted within 1.32 times the cation's usual distance to its three nearest anions, and their means are over the cations. The mean bond length averages each kind of bond's median. The formation energy is from the elements' crystals and molecules, whose runs had their own cutoff and k-meshes, with no correction. The electrons' responses are plain r²SCAN's. The spectrum is of independent electrons on a finer mesh, with the empty bands raised by HSE06's shift. Tauc's line is fitted where α is 30,000 to 200,000 per cm, and no gap is given where it ends well below the cells' lowest transitions. The index is at 633 nm, from ε∞ in a finite field, with that spectrum's dispersion.", "check_against_measurements": {"summary": "Against measurements on dense films and bulk glasses of oxides and oxynitrides, this method's mean error, and its root-mean-square error in a change, were: density 1% low and 5% (45 cases); Young's modulus 18% low and 21% (29 cases); index 1% high and 3% (34 cases); dielectric constant κ 3% low and 37% (76 cases); Tauc gap 13% low and 23% (31 cases, and 1 with no value). Over amorphous materials of all sorts, they were 1% high and 2% for 50 bond lengths, and 1% high and 13% for 53 coordination numbers. No formation energy or thermal conductivity was compared.", "properties": {"density": {"bar": "met", "least_change_taken_as_resolved": "12%"}, "Young's modulus": {"bar": "missed, with an error in a change of 21% (23% among films), against a bar of 11% and 64% for predicting no change", "least_change_taken_as_resolved": "26%"}, "refractive index": {"bar": "missed, with an error in a change of 4.1% among films, against a bar of 3.5% and 19% for predicting no change", "least_change_taken_as_resolved": "7%"}, "dielectric constant κ": {"bar": "missed, with an error in a change of 37% (45% among films), against a bar of 15% and 90% for predicting no change", "least_change_taken_as_resolved": "57%"}, "Tauc gap": {"bar": "missed, with an error in a change of 23%, against a bar of 9% and 39% for predicting no change", "least_change_taken_as_resolved": "26%"}, "mean bond length": {"bar": "missed, with an error in a change of 2.7% among films, against a bar of 2% and 22% for predicting no change", "least_change_taken_as_resolved": "4%"}, "mean coordination number": {"bar": "missed, with an error in a change of 13% (15% among films), against a bar of 10% and 69% for predicting no change", "least_change_taken_as_resolved": "17%"}}}, "atoms_in_the_cell": {"Al": 8, "B": 26, "Mg": 6, "O": 57}, "density_g_per_cm3": 2.32, "youngs_modulus_gpa": 60.181, "mean_coordination": 3.625, "mean_bond_length_angstrom": 1.629, "formation_energy_ev_per_atom": -2.728, "bulk_modulus_gpa": 41.006, "shear_modulus_gpa": 23.969, "failures": [], "structure_from_the_learned_potential": {"cubic_cell_side_angstrom": 10.404, "positions_angstrom": {"Al": [[7.317, 6.251, 9.785], [3.999, 9.067, 5.153], [4.415, 6.228, 2.311], [8.143, 1.723, 8.518], [7.448, 7.03, 3.038], [0.602, 8.071, 0.613], [9.538, 4.38, 4.698], [5.928, 2.911, 7.028]], "B": [[1.868, 9.426, 6.987], [0.787, 6.519, 8.786], [4.085, 9.591, 7.949], [4.054, 2.803, 8.805], [4.217, 1.693, 0.646], [7.194, 8.578, 0.92], [3.376, 6.223, 4.708], [6.061, 9.519, 9.417], [6.662, 3.638, 4.289], [6.449, 0.355, 3.97], [0.036, 1.752, 5.465], [1.325, 4.205, 8.766], [10.378, 0.436, 7.474], [8.441, 4.387, 9.12], [6.049, 2.291, 2.246], [8.347, 8.039, 5.706], [10.104, 6.103, 2.583], [8.73, 0.114, 4.887], [3.224, 7.581, 1.042], [1.304, 2.568, 0.265], [8.039, 1.687, 0.793], [3.091, 1.03, 3.728], [5.362, 4.785, 8.957], [8.799, 6.067, 7.089], [2.003, 5.609, 6.939], [10.302, 0.526, 0.58]], "Mg": [[6.581, 10.081, 6.661], [2.716, 10.339, 10.094], [4.902, 9.779, 2.125], [9.014, 8.886, 8.927], [7.512, 4.421, 2.008], [1.907, 3.939, 3.104]], "O": [[6.116, 3.588, 5.489], [1.866, 4.37, 7.508], [0.446, 7.044, 1.979], [8.445, 5.701, 8.408], [3.742, 0.567, 1.211], [8.74, 6.049, 2.358], [2.324, 9.112, 5.812], [2.71, 2.207, 3.761], [0.344, 1.567, 6.797], [4.724, 9.372, 6.808], [9.353, 1.375, 1.038], [7.005, 9.337, 8.494], [10.093, 9.583, 0.457], [2.719, 9.706, 8.098], [3.254, 6.241, 0.924], [5.155, 2.503, 1.147], [0.751, 5.296, 9.39], [8.91, 3.289, 8.586], [1.448, 6.709, 7.593], [9.3, 5.251, 6.198], [5.847, 0.937, 2.887], [8.644, 7.46, 6.942], [4.185, 8.023, 1.955], [3.382, 5.446, 3.556], [7.41, 1.399, 10.05], [0.545, 9.611, 7.341], [4.18, 4.129, 9.211], [9.341, 0.434, 8.349], [4.714, 9.737, 9.156], [7.889, 7.744, 0.058], [6.156, 6.005, 2.417], [1.481, 3.247, 1.35], [7.951, 4.07, 4.013], [6.254, 9.433, 0.389], [7.733, 0.772, 4.254], [1.115, 1.08, 0.241], [4.124, 7.361, 4.714], [3.663, 1.882, 9.775], [5.648, 6.028, 9.473], [6.32, 4.149, 8.213], [0.112, 7.543, 9.386], [7.92, 7.337, 4.677], [7.979, 4.708, 10.39], [0.21, 5.17, 3.484], [2.629, 5.735, 5.755], [5.823, 9.811, 4.706], [9.986, 0.586, 4.825], [8.4, 9.442, 5.748], [7.028, 1.532, 7.184], [2.322, 8.467, 0.455], [7.261, 8.586, 2.258], [7.45, 2.41, 1.791], [0.098, 2.943, 4.876], [5.887, 3.363, 3.178], [4.373, 2.339, 7.587], [1.312, 2.993, 9.345], [3.475, 10.21, 3.797]]}}, "structure_relaxed_by_dft": {"cubic_cell_side_angstrom": 10.362, "positions_angstrom": {"Al": [[7.296, 6.212, 9.793], [3.987, 9.009, 5.12], [4.427, 6.171, 2.242], [8.08, 1.712, 8.471], [7.427, 6.988, 3.039], [0.596, 8.056, 0.606], [9.546, 4.377, 4.696], [5.888, 2.933, 7.024]], "B": [[1.837, 9.337, 6.95], [0.777, 6.49, 8.739], [4.048, 9.551, 7.918], [3.991, 2.809, 8.772], [4.163, 1.728, 0.69], [7.175, 8.558, 0.929], [3.405, 6.186, 4.657], [6.03, 9.501, 9.385], [6.669, 3.683, 4.344], [6.421, 0.354, 3.944], [0.07, 1.735, 5.451], [1.294, 4.167, 8.679], [10.33, 0.407, 7.451], [8.426, 4.353, 9.097], [5.991, 2.315, 2.289], [8.321, 8.011, 5.694], [10.118, 6.1, 2.585], [8.701, 0.126, 4.857], [3.213, 7.529, 0.991], [1.289, 2.541, 0.225], [7.954, 1.711, 0.773], [3.063, 0.986, 3.642], [5.31, 4.753, 9.005], [8.776, 6.047, 7.077], [2.001, 5.596, 6.878], [10.227, 0.526, 0.562]], "Mg": [[6.538, 10.043, 6.625], [2.722, 10.305, 10.049], [4.89, 9.722, 2.093], [8.964, 8.821, 8.84], [7.581, 4.408, 2.006], [1.935, 3.92, 3.043]], "O": [[6.189, 3.773, 5.581], [1.832, 4.347, 7.421], [0.507, 7.037, 1.982], [8.381, 5.665, 8.377], [3.702, 0.583, 1.246], [8.751, 6.059, 2.358], [2.311, 9.018, 5.779], [2.689, 2.169, 3.69], [0.38, 1.528, 6.779], [4.695, 9.326, 6.78], [9.275, 1.394, 0.985], [6.963, 9.307, 8.451], [10.015, 9.54, 0.476], [2.68, 9.659, 8.063], [3.235, 6.184, 0.878], [5.053, 2.578, 1.227], [0.71, 5.25, 9.312], [8.891, 3.253, 8.557], [1.466, 6.696, 7.56], [9.321, 5.249, 6.194], [5.817, 0.922, 2.855], [8.617, 7.446, 6.94], [4.205, 7.96, 1.89], [3.4, 5.404, 3.501], [7.308, 1.423, 9.994], [0.509, 9.524, 7.298], [4.091, 4.136, 9.189], [9.281, 0.422, 8.318], [4.675, 9.71, 9.131], [7.862, 7.724, 0.061], [6.171, 5.942, 2.363], [1.463, 3.221, 1.314], [7.96, 4.081, 3.996], [6.236, 9.422, 0.399], [7.7, 0.792, 4.236], [1.092, 1.057, 0.213], [4.169, 7.316, 4.661], [3.649, 1.871, 9.75], [5.616, 5.995, 9.516], [6.28, 4.065, 8.315], [0.101, 7.508, 9.349], [7.895, 7.293, 4.676], [8.004, 4.682, 0.019], [0.259, 5.149, 3.472], [2.641, 5.732, 5.704], [5.8, 9.765, 4.688], [9.965, 0.577, 4.791], [8.36, 9.415, 5.72], [6.972, 1.536, 7.128], [2.319, 8.436, 0.42], [7.224, 8.551, 2.27], [7.382, 2.44, 1.785], [0.119, 2.931, 4.873], [5.846, 3.303, 3.307], [4.311, 2.368, 7.542], [1.311, 2.954, 9.259], [3.45, 10.127, 3.762]]}}, "run_times": ["melt and quench on the learned potential PET-MAD-S 1.6 (with VASP's single points, to correct its pressure), 6 runs (97 to 102 atoms): 4,592 to 4,850 s each on 4 vCPUs (AMD EPYC).", "r²SCAN+rVV10 relaxation in VASP, 6 runs (97 to 102 atoms): 261 to 465 s each on 16 vCPUs (AMD EPYC).", "r²SCAN response to a field in VASP, 4 runs (97 to 102 atoms): 916 to 1,209 s each on 16 vCPUs (AMD EPYC).", "r²SCAN+rVV10 force constants in VASP, 4 runs (97 to 102 atoms): 454 to 2,286 s each on 16 vCPUs (AMD EPYC, Intel Xeon).", "r²SCAN+rVV10 elastic constants in VASP, 5 runs (97 to 102 atoms): 684 to 1,488 s each on 16 vCPUs (AMD EPYC, Intel Xeon).", "HSE06 levels in VASP, 4 runs (97 to 102 atoms): 78 to 155 s each on 16 vCPUs (AMD EPYC, Intel Xeon).", "r²SCAN optical spectrum in VASP, 4 runs (97 to 102 atoms): 231 to 374 s each on 16 vCPUs (AMD EPYC).", "r²SCAN response to a field in VASP (again, by damped steps, as the Born charges had missed their sum rule) (97 atoms): 844 s on 16 vCPUs (Intel Xeon).", "r²SCAN+rVV10 elastic constants in VASP, with no result: 898 s on 16 vCPUs (Intel Xeon)."]}